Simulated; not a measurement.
{"formula": "BaWO4", "space_group": "P2_1/c", "property": "point defect", "of": {"defect": "N on O's site", "site": ["O", "4e", 0.2235, 0.7264, 0.5465]}, "method": {"name": "HSE06 supercell at one k-point, with the atoms held where r²SCAN left them after a search in PBEsol, and corrected for its size", "program": "VASP 6.6.1, with our DFT code for the band gap and the permittivities, and pydefect 0.10.1 for the correction", "known_error": "Only two deep acceptors' levels were checked, which were 0.06 and 0.13 eV deeper than measured."}, "notes": ["Only the nearest neighbours are listed, so longer bonds may be left out.", "The remaining notes are on the crystal's structure and ground state.", "A real form can lie above another if it is made at high pressure or temperature. DFT can also misrank two forms, as r²SCAN puts rutile above anatase, and hcp Co above bcc.", "In a wide-gap oxide of Ti, V, Nb, Ta, Mo or W, the gap in r²SCAN is typically 0 to 15% below the measured edge of absorption, by our tests."], "caution": "Some of these results are doubtful; see the notes after them.", "values": {"host_band_gap_eV": 5.13, "stable_charges": [3, 2, 1, -1], "transition_levels": [{"charges": "+3/+2", "above_valence_band_eV": 0.94, "below_conduction_band_eV": 4.2}, {"charges": "+2/+1", "above_valence_band_eV": 1.83, "below_conduction_band_eV": 3.3}, {"charges": "+1/-1", "above_valence_band_eV": 2.21, "below_conduction_band_eV": 2.92}]}, "structure": {"cell": {"a": 7.513, "b": 7.168, "c": 14.758, "beta": 116.23}, "sites": [["Ba", "4e", -0.0002, 0.1539, 0.1574], ["Ba", "4e", 0.4969, 0.5633, 0.8536], ["W", "4e", 0.0112, 0.1563, 0.4186], ["W", "4e", 0.4269, 0.5546, 0.5838], ["O", "4e", 0.1237, 0.0736, 0.5746], ["O", "4e", 0.1437, 0.7515, 0.7056], ["O", "4e", 0.1606, 0.1358, 0.974], ["O", "4e", 0.1779, 0.0232, 0.3875], ["O", "4e", 0.2235, 0.7264, 0.5465], ["O", "4e", 0.3797, 0.0856, 0.1718], ["O", "4e", 0.374, 0.1885, 0.83], ["O", "4e", 0.4223, 0.635, 0.4464]], "relaxed_in": "r²SCAN", "starting_structure": "a calculated one from the Materials Project"}, "ground_state": {"method": "r²SCAN", "program": "our DFT code", "energy_above_hull_meV_per_atom": 35, "magnetic_order": "none"}, "notes_on_the_results": {"notes": ["Charges from +3 to −1 were calculated, in a supercell of 96 atoms whose images lie 10.4 Å apart. There, at one mean-value k-point, away from Γ, VASP relaxed 18 defect structures with PBEsol, and then, with r²SCAN, the best at each charge that the defect held. A relaxation stops, often at its first step in the second functional, once it is predicted to gain under 4 meV more in the first or 8 meV in the second, and that gain is counted. One that runs out of steps may have up to 50 meV left. The size correction (after Kumagai and Oba) uses a static permittivity of 13.5 to 18.4 by axis. Of three sites it is on the one that is lowest at a charge of −1, by 0.04 and 0.05 eV in PBEsol. Its other charges were started only there, and on another site its levels may differ. Of the eight sites that O has, only three were calculated.", "VASP then ran HSE06 on five of the defect's structures and on the perfect cell, with the atoms held. Those are the states that were stable in r²SCAN or might become so, and the hybrid hasn't tested any other charge. The valence-band top is the perfect cell's highest level, moved by r²SCAN's step from its k-point to the true top, and the gap of 5.1 eV is HSE06's by our DFT code. These values leave out spin–orbit coupling, which narrows the ground state's gap by 0.06 eV.", "As the Fermi level rises through the gap, the defect's charge goes from +3 to +2, then +1, then −1. (+3/+2) lies 0.94 eV above the valence-band top and 4.20 eV below the conduction-band bottom. (+2/+1) lies 1.83 eV above the valence-band top and 3.30 eV below the conduction-band bottom. (+1/−1) lies 2.21 eV above the valence-band top and 2.92 eV below the conduction-band bottom. It takes more than one electron at once (negative U), and there the charge 0 lies 0.13 eV higher.", "Counting from the valence-band top, the study from r²SCAN's energies, in the same gap, has (+3/+2) at 0.81 eV; (+2/+1) at 1.76 eV; (+1/0) at 2.11 eV; (0/−1) at 2.16 eV.", "At a charge of −1, it has 2 W at 1.81 to 2.07 Å, where O had 2 W at 1.85 to 2.21 Å. At a charge of +1, it has 1 O at 1.50 Å and 2 W at 2.01 to 2.06 Å, where O had 2 W at 1.85 to 2.21 Å, and lies 0.4 Å off the site, and one O atom has moved 0.9 Å towards the defect's site. At a charge of +2, with one unpaired electron and 80% of the atoms' spin on one N and one O, it has 1 O at 1.36 Å and 1 W at 2.08 Å, where O had 2 W at 1.85 to 2.21 Å (of which 1 W is now 2.17 Å away), and lies 0.6 Å off the site, and one O atom has moved 0.8 Å towards the defect's site. At a charge of +3, it has 1 O at 1.23 Å and 1 W at 2.08 Å, where O had 2 W at 1.85 to 2.21 Å (of which 1 W is now 2.46 Å away), and lies 1.3 Å off the site, and one O atom has moved 0.9 Å towards the defect's site.", "In the study in r²SCAN, the last hole at a charge of +3 is bound hardly more deeply, if at all, than one that traps itself in the perfect crystal, which gains 0.72 eV with its self-interaction avoided. So it may belong or pass to the host, and that charge may not be stable. In such a compound of W, HSE06's gap may be too wide as well as too narrow, and the levels' depths err with it.", "The remaining notes are on the crystal's structure and ground state.", "The crystal lies 35 meV per atom above another structure of this formula, one from the Materials Project in space group I4_1/a."]}, "run_times": {"this_property": ["Our DFT code, r²SCAN single point (48 atoms, 18 k-points): 12 s on 16 vCPUs (AMD EPYC).", "Our DFT code, HSE06 single point with band energies (48 atoms, 8 k-points, bands at 1 k-point): 2.3 min on 32 vCPUs (AMD EPYC).", "Our DFT code, r²SCAN single point with band energies (48 atoms, 32 k-points, bands at 4 k-points): 16 s on 16 vCPUs (AMD EPYC).", "Our DFT code, r²SCAN DFPT Γ-point phonons, permittivity and Born charges with their ground state (48 atoms, 18 k-points, further k-points of its own for the field's response): 4.6 min on 16 vCPUs (AMD EPYC).", "pydefect, finite-size charge corrections, 23 runs: 2 to 4 s each on 4 vCPUs, summing to 66 s.", "Its runs, timed or not, include those on the perfect crystal, and the semilocal search for the defect's structures."]}}